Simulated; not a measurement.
{"series": "Interstitial O at the dislocations of diamond", "what_changes": "the dislocation", "about": "These values are gathered from the members' own records, and the series may have further members that aren't given here. A pair of members is compared in the methods that have both. The methods disagree on it if two put it in opposite orders, each by more than any stated margin, and it's otherwise too close to tell if one is within that margin. Signs are counted likewise. A percentage is null where the mean size is within the margin. Agreement between methods doesn't show that they're right.", "quantities": [{"quantity": "the binding energy at the best place found, with the Fermi level at mid-gap unless a note says otherwise, in eV (positive for attraction)", "methods_and_checks": ["Plane-wave PAW DFT, on periodic arrays of dislocations 1 to 4 nm apart. r²SCAN relaxed the structures, and the other methods are single points. This kind of calculation missed its small check against measurements. In Si, r²SCAN binds neutral O 44% and neutral B 90% more strongly than measured, and neutral Au 53% more weakly, though measurements average over sites. A weaker check of sites, mostly against images of nitride alloys, passed with 9 of 10: in eight cases in GaN, AlN and diamond (four from one experiment) r²SCAN puts the solute on the observed side of the core, as its size alone would, and in GaN it picks the dislocation that gathers more Al, but not the one that gathers more Mg. Binding energies in other hosts, and the charge levels, are unchecked."], "members": [{"member": "30° Shockley partial", "r²SCAN": 5.0, "HSE06": 4.97, "dielectric-dependent r²SCAN hybrid": 5.06}, {"member": "90° Shockley partial (double period)", "r²SCAN": 5.88, "HSE06": 5.84, "dielectric-dependent r²SCAN hybrid": 5.96}, {"member": "Frank partial of interstitial type", "r²SCAN": 6.57, "HSE06": 6.52, "dielectric-dependent r²SCAN hybrid": 6.64}, {"member": "perfect 60° dislocation (glide set)", "r²SCAN": 7.73, "HSE06": 7.67, "dielectric-dependent r²SCAN hybrid": 7.82}, {"member": "Lomer edge dislocation", "note": "Its record lists doubts.", "r²SCAN": 7.87, "HSE06": 7.82, "dielectric-dependent r²SCAN hybrid": 7.95}], "agreement": {"margin": 0.03, "all methods": {"on_each_member's_sign": {"agree": 5, "disagree": 0}, "on_each_pair's_order": {"agree": 10, "disagree": 0}}, "HSE06 against r²SCAN": {"on_each_member's_sign": {"agree": 5, "disagree": 0}, "on_each_pair's_order": {"agree": 10, "disagree": 0}, "mean_difference": -0.046, "mean_absolute_difference_as_percent_of_the_mean_size": 0.7, "mean_absolute_difference_in_changes_between_members_as_percent_of_their_mean_size": 0.9}, "dielectric-dependent r²SCAN hybrid against r²SCAN": {"on_each_member's_sign": {"agree": 5, "disagree": 0}, "on_each_pair's_order": {"agree": 10, "disagree": 0}, "mean_difference": 0.076, "mean_absolute_difference_as_percent_of_the_mean_size": 1.1, "mean_absolute_difference_in_changes_between_members_as_percent_of_their_mean_size": 0.9}}}]}